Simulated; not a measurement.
{"formula": "ZrTiFe2", "space_group": "P4/mmm", "property": "Bader charges", "method": {"name": "r²SCAN, with Bader's analysis of the density", "program": "our DFT code", "known_error": "In our tests on over 100 crystals, our DFT code's and VASP's mean charges of an element differed by 0.01 e in the median, and by about 0.3 e at most, in perchlorates, where our DFT code's match a calculation with all the electrons."}, "notes": ["A Bader charge is not an oxidation state: in a salt it's usually smaller, and in an alloy it also counts how the atoms share the space.", "Our own script averages the atoms' charges, and gives any maximum of the density on a bond between two like atoms of a non-metal or metalloid to those atoms.", "Electrons between the atoms, as in an electride, count as an atom's unless the density has a maximum there.", "The remaining notes are on the crystal's structure and ground state.", "r²SCAN puts the magnetic metals Cr, Fe and Co too low in energy beside many of their compounds, so one that has been made can seem unstable, most of all where that element is among its competing phases.", "r²SCAN can give a metal moments that are too large, or that the real one lacks, and can choose the wrong order."], "values": {"mean_charges_e": {"Zr": 1.2, "Ti": 1.17, "Fe": -1.19}, "mean_basin_volumes_Å3": {"Zr": 14.0, "Ti": 11.1, "Fe": 17.8}}, "structure": {"cell": {"a": 4.407, "c": 3.127}, "sites": [["Zr", "1a", 0, 0, 0], ["Ti", "1c", 0.5, 0.5, 0], ["Fe", "2e", 0, 0.5, 0.5]], "relaxed_in": "r²SCAN", "starting_structure": "a calculated one from the Alexandria database"}, "ground_state": {"method": "r²SCAN", "program": "our DFT code", "energy_above_hull_meV_per_atom": 118, "magnetic_order": "ferrimagnetic"}, "run_times": {"this_property": ["Our DFT code, r²SCAN single point with Bader charges (4 atoms, 3,584 k-points, spin-polarised): 2.2 min on 4 vCPUs (Intel Xeon)."]}}